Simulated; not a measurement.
{"formula": "BaMg3Rh2", "space_group": "P6/mmm", "property": "relaxed structure and formation energy", "method": {"name": "r²SCAN", "program": "dft", "known_error": "On alloys and other crystals with few anions or none in our tests, it missed measured formation enthalpies by 0.05 eV per atom and volumes by 1.5% on average. Its competing phases and elements may have used any of our builds. Put on one zero, their energies agreed within 0.13 meV per atom in nine of ten, but about one magnetic run in fifty ended in another state."}, "notes": ["A learned potential took the relaxation's first steps, and DFT finished it. No distortion of lower symmetry was looked for, except any that an order of spins or orbitals brings, so the crystal may be unstable against one.", "The hull is built from a list of measured and predicted phases of these elements, in the same method. Most of those were relaxed by a learned potential and then loosely by DFT, which in a few left the potential's cell as it was.", "In our tests the cohesive energies of 22 transition metals missed by 0.4 eV per atom on average, and a compound carries its elements' errors in proportion.", "The states at the Fermi level are averaged over about 0.1 eV.", "The formation energy is relative to bcc Ba, hcp Mg and fcc Rh.", "Our list of phases has no other structure of this formula, so none was compared."], "values": {"formation_energy_eV_per_atom": -0.273, "energy_above_hull_meV_per_atom": 115, "cohesive_energy_eV_per_atom": 3.28, "band_gap_eV": 0.0, "states_at_fermi_level_per_eV_per_atom": 0.4, "unenhanced_sommerfeld_coefficient_mJ_per_K2_per_mol_of_atoms": 0.94, "density_g_per_cm3": 5.22, "volume_Å3_per_atom": 22.06, "magnetic_order": "none", "dimensions_of_bonding": 3, "is_polar": false, "nearest_neighbours_Å": {"Mg–Rh": 2.66, "Ba–Rh": 3.62}, "neighbours": {"Ba": "6 Rh at 3.62 Å, 12 Mg at 3.69 Å and 2 Ba at 3.89 Å", "Mg": "4 Rh at 2.66 Å, 4 Mg at 3.14 Å and 4 Ba at 3.69 Å", "Rh": "6 Mg at 2.66 Å, 3 Rh at 3.62 Å and 3 Ba at 3.62 Å"}, "lowest_mixture_of_other_formulas": [{"formula": "Mg3Rh2", "space_group": "I4/mmm", "share_of_atoms": 0.417, "formation_energy_eV_per_atom": -0.446, "structure_is_by_analogy": true}, {"formula": "Mg2Rh", "space_group": "I4/mmm", "share_of_atoms": 0.375, "formation_energy_eV_per_atom": -0.429, "structure_is_from": "the Materials Project"}, {"formula": "Ba4Rh", "space_group": "P3_121", "share_of_atoms": 0.208, "formation_energy_eV_per_atom": -0.199, "structure_is_by_analogy": true}], "energy_above_that_mixture_meV_per_atom": 115}, "structure": {"cell": {"a": 6.272, "c": 3.885}, "sites": [["Ba", "1a", 0, 0, 0], ["Mg", "3g", 0.5, 0, 0.5], ["Rh", "2c", "1/3", "2/3", 0]], "relaxed_in": "r²SCAN", "before_relaxation": {"source": "a calculated one from the Alexandria database", "space_group": "P6/mmm", "cell": {"a": 6.256, "c": 3.912}, "sites": [["Ba", "1a", 0, 0, 0], ["Mg", "3g", 0.5, 0, 0.5], ["Rh", "2c", "1/3", "2/3", 0]]}}, "notes_on_the_results": {"notes": ["No lower state came from starting with parallel or opposed spins."]}, "run_times": {"relaxation_and_ground_state": ["The learned potential PET-MAD, first guess at the structure, which DFT may not use (6 atoms): 14 s on 4 vCPUs (AMD EPYC).", "r²SCAN single point, 10 runs: from 6 s (6 atoms, 96 k-points, spin-polarised) to 19 s (6 atoms, 324 k-points, spin-polarised, light settings) on 4 vCPUs (Intel Xeon), summing to 2.2 min.", "r²SCAN single point, 2 runs (12 atoms, spin-polarised, light settings): 8 s (162 k-points) and 8 s (180 k-points) on 16 vCPUs (Intel Xeon).", "r²SCAN relaxation (6 atoms, 324 k-points, 5 steps): 15 s on 4 vCPUs (Intel Xeon).", "r²SCAN relaxation (6 atoms, 832 k-points, 5 steps): 19 s on 16 vCPUs (Intel Xeon).", "r²SCAN single point with band energies (6 atoms, 490 k-points, bands at 168 k-points): 12 s on 4 vCPUs (Intel Xeon).", "Together these used 21 vCPU-minutes."]}}